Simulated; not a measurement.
{"formula": "Ag2Sn3Se4", "space_group": "C2/m", "property": "Bader charges", "method": {"name": "r²SCAN+rVV10, with Bader's analysis of the density", "program": "our DFT code", "known_error": "In our tests on over 100 crystals, our DFT code's and VASP's mean charges of an element differed by 0.01 e in the median, and by about 0.3 e at most, in perchlorates, where our DFT code's match a calculation with all the electrons."}, "notes": ["Sites are numbered by element in the order of the structure's list, and are given only where an element's atoms differ by 0.05 e or more.", "A Bader charge is not an oxidation state: in a salt it's usually smaller, and in an alloy it also counts how the atoms share the space.", "Our own script averages the atoms' charges, and gives any maximum of the density on a bond between two like atoms of a non-metal or metalloid to those atoms.", "The values leave out spin–orbit coupling.", "The remaining notes are on the crystal's structure and ground state.", "r²SCAN+rVV10 puts Cu's and Ag's filled d levels too high, so such a compound's gap is typically 0.6 to 1.1 eV too narrow, and can close."], "structure": {"cell": {"a": 13.814, "b": 4.287, "c": 9.488, "beta": 127.76}, "sites": [["Ag", "4i", 0.3123, 0, 0.6225], ["Sn", "2a", 0, 0, 0], ["Sn", "4i", 0.3775, 0, 0.2548], ["Se", "4i", 0.0627, 0, 0.3623], ["Se", "4i", 0.317, 0, 0.9146]], "relaxed_in": "r²SCAN+rVV10", "starting_structure": "a calculated one from the Alexandria database"}, "values": {"mean_charges_e": {"Ag": 0.28, "Sn": 0.93, "Se": -0.84}, "charges_of_unlike_sites_e": {"Se1": -0.79, "Se2": -0.89}, "mean_basin_volumes_Å3": {"Ag": 19.8, "Sn": 23.8, "Se": 27.8}}, "ground_state": {"method": "r²SCAN+rVV10", "program": "our DFT code", "energy_above_hull_meV_per_atom": 73, "magnetic_order": "none"}, "run_times": {"this_property": ["Our DFT code, r²SCAN+rVV10 single point with Bader charges (9 atoms, 200 k-points): 12 s on 16 vCPUs (AMD EPYC)."]}}